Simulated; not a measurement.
{"formula": "C18H15ClN2O2S", "space_group": "P-1", "property": "relaxed structure and formation energy", "method": {"name": "r²SCAN+rVV10", "program": "dft", "known_error": "On molecular and organic crystals with hydrogen in our tests, none with a Hubbard U, it put 14 formation energies 0.1 eV per atom below their measured enthalpies, and made volumes 5% too small, on average. Its competing phases and elements may have used any of our builds. Put on one zero, their energies agreed within 0.13 meV per atom in nine of ten, but about one magnetic run in fifty ended in another state."}, "notes": ["The hull is built from a list of measured and predicted phases of these elements, in the same method. Most of those were relaxed by a learned potential and then loosely by DFT, which in a few left the potential's cell as it was.", "The formation energy leaves out zero-point energy, which matters with so much hydrogen.", "The cohesive energy is relative to free atoms, and not to free molecules.", "An organic compound can lie far above the hull and still keep, since its bonds change only over high barriers.", "The groups are judged by their atoms' distances, and leave out bonds to metals.", "A label such as C1 counts that element's sites, in the structure's order.", "The formation energy is relative to graphite, H₂ molecules, O₂ molecules, N₂ molecules, orthorhombic S₈ and Cl₂ molecules.", "Our list of phases has no other structure of this formula, so none was compared.", "In a crystal of molecules, the gap in r²SCAN+rVV10 was typically 35 to 45% narrower than by G₀W₀ in our tests."], "structure": {"cell": {"a": 7.88, "b": 10.061, "c": 10.409, "alpha": 86, "beta": 83.6, "gamma": 81.45}, "sites": [["C", "2i", 0.0052, 0.2368, 0.3985], ["C", "2i", 0.0201, 0.2034, 0.2697], ["C", "2i", 0.0287, 0.5968, 0.3593], ["C", "2i", 0.0617, 0.5407, 0.24], ["C", "2i", 0.1009, 0.1057, 0.5947], ["C", "2i", 0.1152, 0.7512, 0.8035], ["C", "2i", 0.143, 0.1808, 0.4804], ["C", "2i", 0.1436, 0.6771, 0.5537], ["C", "2i", 0.166, 0.6208, 0.4244], ["C", "2i", 0.224, 0.0641, 0.6794], ["C", "2i", 0.2314, 0.5061, 0.1872], ["C", "2i", 0.2629, 0.6747, 0.7474], ["C", "2i", 0.2742, 0.4361, 0.0633], ["C", "2i", 0.312, 0.207, 0.448], ["C", "2i", 0.3321, 0.5828, 0.3632], ["C", "2i", 0.3897, 0.097, 0.6488], ["C", "2i", 0.4361, 0.1657, 0.5329], ["C", "2i", 0.4644, 0.1778, 0.8817], ["H", "2i", 0.0299, 0.9156, 0.3814], ["H", "2i", 0.0439, 0.4797, 0.8104], ["H", "2i", 0.1032, 0.3821, 0.5979], ["H", "2i", 0.134, 0.1394, 0.2298], ["H", "2i", 0.1582, 0.4224, 0.0205], ["H", "2i", 0.1919, 0.008, 0.7694], ["H", "2i", 0.3458, 0.2633, 0.3586], ["H", "2i", 0.3476, 0.3368, 0.0821], ["H", "2i", 0.3549, 0.4913, 0.993], ["H", "2i", 0.3739, 0.6404, 0.8004], ["H", "2i", 0.3326, 0.166, 0.9195], ["H", "2i", 0.4438, 0.5963, 0.4105], ["H", "2i", 0.4515, 0.8439, 0.0408], ["H", "2i", 0.433, 0.813, 0.4902], ["H", "2i", 0.4727, 0.278, 0.8363], ["O", "2i", 0.2931, 0.9178, 0.2929], ["O", "2i", 0.4801, 0.075, 0.1752], ["N", "2i", 0.2737, 0.637, 0.6268], ["N", "2i", 0.3648, 0.5279, 0.2487], ["S", "2i", 0.4617, 0.9426, 0.2347], ["Cl", "2i", 0.1029, 0.7913, 0.9643]], "relaxed_in": "r²SCAN+rVV10", "before_relaxation": {"source": "a measured one from the Crystallography Open Database", "space_group": "P-1", "cell": {"a": 8.052, "b": 10.412, "c": 10.455, "alpha": 85.62, "beta": 83.17, "gamma": 80.56}, "sites": [["C", "2i", 0.0011, 0.2393, 0.4094], ["C", "2i", 0.0146, 0.2039, 0.2821], ["C", "2i", 0.0342, 0.5909, 0.353], ["C", "2i", 0.0688, 0.5342, 0.2356], ["C", "2i", 0.1024, 0.1104, 0.6041], ["C", "2i", 0.117, 0.7511, 0.7913], ["C", "2i", 0.1388, 0.1858, 0.4906], ["C", "2i", 0.1441, 0.6739, 0.5447], ["C", "2i", 0.1679, 0.617, 0.4161], ["C", "2i", 0.2275, 0.067, 0.6846], ["C", "2i", 0.2356, 0.5006, 0.1824], ["C", "2i", 0.2606, 0.672, 0.7377], ["C", "2i", 0.2799, 0.4316, 0.0593], ["C", "2i", 0.3043, 0.2123, 0.4557], ["C", "2i", 0.3315, 0.5798, 0.355], ["C", "2i", 0.389, 0.0988, 0.6511], ["C", "2i", 0.4292, 0.1688, 0.5361], ["C", "2i", 0.4805, 0.1701, 0.8791], ["H", "2i", 0.0058, 0.9105, 0.3745], ["H", "2i", 0.0194, 0.4815, 0.8079], ["H", "2i", 0.0771, 0.3884, 0.6102], ["H", "2i", 0.1109, 0.1508, 0.2471], ["H", "2i", 0.1779, 0.4222, 0.0243], ["H", "2i", 0.2038, 0.0172, 0.7602], ["H", "2i", 0.33, 0.259, 0.3785], ["H", "2i", 0.3437, 0.3469, 0.0764], ["H", "2i", 0.3465, 0.4814, 0.9984], ["H", "2i", 0.3506, 0.6456, 0.7868], ["H", "2i", 0.3692, 0.1614, 0.9196], ["H", "2i", 0.4222, 0.5948, 0.3961], ["H", "2i", 0.4408, 0.8446, 0.0571], ["H", "2i", 0.4612, 0.8137, 0.4865], ["H", "2i", 0.4796, 0.2564, 0.8393], ["O", "2i", 0.2952, 0.9251, 0.3036], ["O", "2i", 0.4755, 0.0727, 0.18], ["N", "2i", 0.2729, 0.633, 0.6178], ["N", "2i", 0.3664, 0.5242, 0.2418], ["S", "2i", 0.4578, 0.9453, 0.2392], ["Cl", "2i", 0.1041, 0.7924, 0.9509]]}}, "values": {"formation_energy_eV_per_atom": -0.094, "energy_above_hull_meV_per_atom": 258, "cohesive_energy_eV_per_atom": 5.06, "band_gap_eV": 3.1, "gap_is_direct": false, "least_direct_gap_eV": 3.16, "density_g_per_cm3": 1.47, "volume_Å3_per_atom": 10.38, "magnetic_order": "none", "covalent_groups_of_non_metals_per_formula_unit": {"C18H15ClN2O2S": 1}, "dimensions_of_bonding": 0, "is_polar": false, "nearest_neighbours_Å": {"C–H": 1.08, "C–N": 1.33, "C–C": 1.38, "O–S": 1.45, "C–Cl": 1.74}, "neighbours": {"C1, C7 and C9": "3 C at 1.39 to 1.48 Å", "C2, C3, C4, C5, C10, C14 and C17": "1 H at 1.08 Å and 2 C at 1.38 to 1.40 Å (C–C–C 119 to 120°)", "C6": "2 C at 1.38 and 1.39 Å (120° apart) and 1 Cl at 1.74 Å", "C8 and C11": "1 N at 1.34 Å and 2 C at 1.39 to 1.49 Å", "C12 and C15": "1 H at 1.08 to 1.09 Å, 1 N at 1.33 Å and 1 C at 1.39 to 1.40 Å (N–C–C 122 to 124°)", "C13": "3 H at 1.09 Å and 1 C at 1.49 Å", "C16": "2 C at 1.39 Å (122° apart) and 1 S at 1.76 Å", "C18": "3 H at 1.09 Å and 1 S at 1.76 Å", "H1, H2, H3, H4, H5, H6, H7, H8, H9, H10, H11, H12, H13, H14 and H15": "1 C at 1.08 to 1.09 Å", "O1 and O2": "1 S at 1.45 Å", "N1 and N2": "2 C at 1.33 to 1.34 Å (119 to 120° apart)", "S": "2 O at 1.45 Å (118° apart) and 2 C at 1.76 Å", "Cl": "1 C at 1.74 Å"}, "lowest_mixture_of_other_formulas": [{"formula": "C", "share_of_atoms": 0.442}, {"formula": "H2O", "space_group": "R-3", "share_of_atoms": 0.154, "formation_energy_eV_per_atom": -1.067, "structure_is_from": "the Materials Project"}, {"formula": "NH4Cl", "space_group": "P-43m", "share_of_atoms": 0.154, "formation_energy_eV_per_atom": -0.706, "structure_is_from": "the Materials Project"}, {"formula": "(NH4)2S", "space_group": "Fm-3m", "share_of_atoms": 0.106, "formation_energy_eV_per_atom": -0.377, "structure_is_from": "OQMD"}, {"formula": "CH4", "space_group": "I-43m", "share_of_atoms": 0.096, "formation_energy_eV_per_atom": -0.258, "structure_is_from": "the Materials Project"}, {"formula": "(NH4)2S5", "space_group": "P2_1/c", "share_of_atoms": 0.048, "formation_energy_eV_per_atom": -0.3, "structure_is_from": "the Materials Project"}], "energy_above_that_mixture_meV_per_atom": 258}, "measured": ["Measured at 150 K: a = 8.052 Å, b = 10.412 Å, c = 10.455 Å, α = 85.62°, β = 83.17° and γ = 80.56° (Grobelny et al., CrystEngComm, 2012; COD 7214656). The relaxed volume is 5.5% smaller. In the measured cell, the relaxed fractional coordinates put every atom but H within 0.15 Å of its measured place, and every H within 0.30 Å. A measured place of H is often rough, above all where it was found with X-rays, which hardly see H and put it too near the atom that it is bonded to."], "notes_on_the_results": {"notes": ["DFT reaches this structure both by itself and after a learned potential has taken the relaxation's first steps. No distortion of lower symmetry was looked for, except any that an order of spins or orbitals brings, so the crystal may be unstable against one.", "Its volume ends 6% smaller than in the measured structure from which it began. The calculation leaves out thermal and zero-point expansion.", "The strongest bonds, judged by their lengths, form separate C₁₈H₁₅O₂N₂SCl groups, and the shortest contact between those is H–O at 2.18 Å. Between atoms other than H it is C–O at 3.17 Å.", "No moments survive from a start with parallel spins.", "The band gap is indirect, from the zone-boundary point k = (0, 0.5, 0) to the zone-boundary point k = (0, 0, 0.5). The least direct gap lies at a point near k = (0.17, 0.34, 0.02). Here k is in the reciprocal axes of the conventional cell."]}, "run_times": {"relaxation_and_ground_state": ["The learned potential PET-MAD, first guess at the structure, which DFT may not use (78 atoms): 77 s on 4 vCPUs (AMD EPYC).", "r²SCAN+rVV10 single point, 2 runs (78 atoms, 12 k-points, spin-polarised): 14 to 16 s each on 16 vCPUs (Intel Xeon).", "r²SCAN+rVV10 relaxation, 4 runs (78 atoms): from 8 s (12 k-points, 2 steps) to 64 s (12 k-points, 14 steps) on 16 vCPUs, summing to 2.0 min.", "r²SCAN+rVV10 single point with band energies, 3 runs (78 atoms, 12 k-points): from 19 s (bands at 15 k-points) to 34 s (bands at 67 k-points) on 16 vCPUs, summing to 81 s.", "Together these used 67 vCPU-minutes."]}}